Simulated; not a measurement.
{"formula": "Cs2SnI6", "space_group": "Fm-3m", "property": "the optical frequencies, with the atoms that move in each", "method": {"name": "lattice dynamics at Γ, starting from the crystal as relaxed in PBE", "program": "our DFT code", "run_in": "PBE", "as_run": ["Our DFT code calculated the vibrations at Γ by perturbation theory in PBE, for the relaxed crystal."], "in_general": "The harmonic frequencies at the zone centre of the primitive cell are calculated in the ground state's own method and magnetic order, for a metal or an insulator. They leave out the longitudinal shift, anharmonicity and the rest of the zone, so they can't show that a crystal is stable. Against 15 or more crystals' measurements, r²SCAN's and HSE06's highest frequency was typically 2 or 3% off, more if soft. Our DFT code gives the force constants, or VASP the forces on displaced atoms, from which our own scripts take them. The scripts impose the crystal's symmetry and the acoustic sum rule, and find the modes."}, "notes": ["Our DFT code calculated the vibrations at Γ by perturbation theory in PBE, for the relaxed crystal."], "caution": "Some of these results are doubtful; see the notes after them.", "structure": {"cell": {"a": 12.045}, "sites": [["Cs", "8c", 0.25, 0.25, 0.25], ["Sn", "4a", 0, 0, 0], ["I", "24e", 0.2416, 0, 0]], "relaxed_in": "PBE", "starting_structure": "a measured one from the Crystallography Open Database"}, "values": {"lowest_optical_vibration_at_Γ_in_cm⁻¹": -5, "highest_vibration_at_Γ_without_the_longitudinal_shift_in_cm⁻¹": 150}, "notes_on_the_results": {"notes": ["Optical vibrations at Γ in cm⁻¹, each with the element that has the largest share of its kinetic energy: 5i (×3, 100% I), 28 (×3, 99% Cs), 29 (×3, 77% Cs), 43 (×3, 100% I), 64 (×3, 99% I), 74 (×3, 86% I), 87 (×2, 100% I), 113 (100% I), 150 (×3, 72% Sn). In a polar crystal these are the transverse frequencies.", "The lowest frequency is too near zero to tell whether the crystal would distort, since for such a vibration a real one under 20 cm⁻¹ can't be told from an imaginary one.", "With an imaginary vibration, no element's frequency in step with its copies is given, nor the root mean square of all."], "on_the_method": {"caveats": ["The lowest frequency is too near zero to tell whether the crystal would distort, since for such a vibration a real one under 20 cm⁻¹ can't be told from an imaginary one."]}}, "run_times": {"this_calculation": ["Our DFT code, PBE DFPT Γ-point phonons with their ground state, 2 runs (9 atoms): 67 s (5×5×5 k-mesh) and 3.9 min (7×7×7 k-mesh) on 16 vCPUs."]}}